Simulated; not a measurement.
{"formula": "TaNb6Sb", "space_group": "Pm-3", "property": "electric field gradients and quadrupole couplings", "method": {"name": "r²SCAN", "program": "dft", "known_error": "In our tests on 74 crystals, 83 quadrupole couplings of various elements lay typically 10% from the measured ones, and within 25% four times in five, though small ones can be far off."}, "notes": ["The gradients are for atoms at rest. Vzz is the tensor's principal value of largest size. A coupling is the size of eQVzz/h, for the isotope's tabulated quadrupole moment Q (Stone, IAEA, INDC(NDS)-0833, 2021).", "Spin–orbit coupling is left out, which can move the gradients at and beside Ta and Sb. In our tests it moved some heavy elements' by next to nothing, and Bi's in Bi₂Se₃ by over half."], "values": {"sites": {"Ta": {"Vzz_1e21_V_per_m2": 0.0}, "Nb": {"Vzz_1e21_V_per_m2": -11.2, "asymmetry": 0.53, "Vzz_axis": "along ⟨100⟩", "isotope": "93Nb", "quadrupole_coupling_size_MHz": 86.6, "highest_NQR_line_MHz": 14.1}, "Sb": {"Vzz_1e21_V_per_m2": 0.0}}}, "structure": {"cell": {"a": 5.283}, "sites": [["Ta", "1a", 0, 0, 0], ["Nb", "6f", 0.2436, 0, 0.5], ["Sb", "1b", 0.5, 0.5, 0.5]], "relaxed_in": "r²SCAN", "starting_structure": "a guess, made by putting other elements into another crystal's structure, and relaxing or resizing it with learned potentials"}, "ground_state": {"method": "r²SCAN", "program": "dft", "energy_above_hull_meV_per_atom": 0, "magnetic_order": "none"}, "notes_on_the_results": {"notes": ["By Löwdin's projections, Nb's d orbitals hold 4.42 electrons, and dxy + dx²−y² − (dxz + dyz)/2 − dz² is −0.02, with z along the axis of Vzz. These counts move charge from anions to cations, so they compare only between sites with like neighbours, and to about 0.03 electron. A positive imbalance makes Vzz more positive, but uneven p orbitals, which aren't counted, often outweigh it."]}, "run_times": {"this_property": ["r²SCAN single point with electric field gradients (8 atoms, 2,662 k-points): 9 s on 16 vCPUs (AMD EPYC).", "r²SCAN single point with electric field gradients (8 atoms, 1,372 k-points): 16 s on 4 vCPUs (AMD EPYC).", "r²SCAN single point (8 atoms, 686 k-points): 16 s on 4 vCPUs (AMD EPYC).", "Together these used 4.5 vCPU-minutes."]}}